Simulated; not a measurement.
{"fragment": "cyclo[CCCHCHCH]", "formula": "C5H3", "covered_by": "Si*, 15 in the cell, or 13.0 a nm²", "face": "NiSi(111)", "about": "Part of a network of reactions for the thermal atomic layer deposition of NiSi on itself. The slab was cut from the crystal at rev-vdW-DF2's lattice (a = 5.156, b = 3.364, c = 5.600 Å), and is 8.2 Å thick, with its lowest 57% of atoms held and Ni and Si outermost. In rev-vdW-DF2 it had the lowest surface energy, by only 1 to 3%, of 39 endings of 9 low-index faces that aren't polar, each in its smallest cell, at chemical potentials midway between those of the film's equilibria with its two neighbouring solids. In rev-vdW-DF2's tests of this slab with Cl, CO and an adatom, a finer k-mesh than the energies' moved an energy of adsorption by up to 0.01 eV (0.8%), a wider cell (where the site was the same) by 0.009 eV (0.7%), and more held layers by 0.03 eV (2.3%), where the percentages are of those energies' mean size.", "method": "Plane-wave PAW DFT in our DFT code. rev-vdW-DF2 made the structures and vibrations, from starts that learned potentials proposed, and r²SCAN+rVV10, optB88-vdW and RPBE are single points on those structures. optB88-vdW is close kin to rev-vdW-DF2, so their agreement shows little. RPBE has no dispersion, so it binds large fragments too weakly, to the slab and to each other. A star marks what is adsorbed. Energies are electronic, with no zero-point energy unless they say so. PET-MAD ran with D3 dispersion. The slab is Ni42Si48, with its lowest 51 atoms held, in a cell of 1.16 nm² by 27.5 Å, with a dipole correction. Its k-mesh is 2×2 shifted for structures and 3×3 shifted for energies, which are extrapolated from a Gaussian smearing of 0.2 eV. Each energy had a search for lower electronic states. rev-vdW-DF2's also tested for a magnet, and the other methods have spin only where it found one. In a bond or a structure the slab's atoms are marked (s) and the layer's (l), and z is from the slab's highest atom under the layer alone. Atoms count as bonded within 1.22 times the sum of their covalent radii plus 0.1 Å, and hollows of different stacking aren't told apart. Wavenumbers are with the slab held still, so by the reduced mass the stretch of a bond to one of its atoms is too low, by up to about half where that atom is much the lighter. The layer is held still too, so the stretch of a heavy atom's bond to one of its light atoms can be several times too low. The layer serves as the surface. Its atoms stay near their places in the lowest arrangement found in which all touch the slab, and none of the slab's moves by over about 1.8 Å. Each energy is taken against that layer alone. Whatever the equation names is added to the whole layer. Whether such a layer would form, or last at a process's temperature, isn't tested here.", "the_layer_alone_in_rev-vdW-DF2": {"copies_by_their_bonds": {"Si to 2 Si": 6, "Si to 2 Ni and 1 Si": 3, "Si to 1 Ni and 2 Si": 3, "Si to 1 Ni and 1 Si": 3}, "contacts_of_bonding_length_between_copies": {"Si–Si": 21}}, "known_errors": ["Against 9 binding energies of H, O and small molecules on Ru, Rh and Ir, derived from measurements, the mean absolute error was 0.33 eV (29% of the mean size) in rev-vdW-DF2, 0.49 (43%) in r²SCAN+rVV10, 0.33 (29%) in optB88-vdW and 0.29 (25%) in RPBE. In rev-vdW-DF2, all of them were too strong. RPBE's error is mostly that of NH₃ and two alkanes, which it binds too weakly or not at all. In rev-vdW-DF2, 7 differences between them of over 0.2 eV (0.61 on average) were 25% off, and 100% had the right sign. So rev-vdW-DF2 missed our pass mark (0.2 eV and 25%, with differences under 50% off and 85% right in sign). Trends between faces are barely tested. No measured case had a halogen, a precursor or a large ligand, or was on Mo or a compound.", "That check is of clean faces. Among spectators only two values were checked, water's binding among O on Ru and CO's barrier to burning among O on Rh (with 0.44 of a layer, against the measured 0.5), and the mean absolute error was 0.18 eV (20% of the mean size) in rev-vdW-DF2, 0.33 (37%) in r²SCAN+rVV10, 0.18 (21%) in optB88-vdW and 0.27 (30%) in RPBE. These are too few for a pass.", "A lower arrangement may exist. A fragment that is no step's reactant has seldom had such a start.", "Of 161 random states and tops on covered faces, a search twice as long from another seed found one lower by over 0.1 eV for 29 (18%), by 1.12 eV at most, and only a higher one for 25. It found one for 1 of the 2 that had none.", "In 14 random cases with no spin in the narrower cells, VASP's r²SCAN+rVV10 gave the saddles' heights over their two ends within 0.008 eV of this program's on average (1.0% of their mean size), and 0.04 eV at worst."], "search": "The learned potential PET-MAD relaxed 112 starts, and then 96 changes to the lowest. Another learned potential relaxed the lowest again, with more starts. DFT relaxed 2 of the proposed structures.", "reaction": "5 CH4(g) → cyclo[CCCHCHCH]* + 8.5 H2(g)", "its_energy_eV": {"covered": {"rev-vdW-DF2": 5.49, "r²SCAN+rVV10": 6.26, "optB88-vdW": 5.37, "RPBE": 6.84, "range": "1.47 eV, 25% of their mean size (0.89 eV without RPBE)", "signs": "agree"}, "clean": {"rev-vdW-DF2": 5.33, "r²SCAN+rVV10": 5.95, "optB88-vdW": 5.3, "RPBE": 6.59}}, "rise_from_the_clean_face_eV": {"rev-vdW-DF2": 0.16, "r²SCAN+rVV10": 0.31, "optB88-vdW": 0.06, "RPBE": 0.25, "range": "0.25 eV, 128% of their mean size (0.25 eV without RPBE)", "signs": "agree"}, "in_rev-vdW-DF2": {"bonded": "C to 2 Si; C to 1 Si", "bonded_on_the_clean_face": "C to 1 Si; C to 2 Si", "bonds_to_the_slab_Å": {"C1–Si(l)": [1.94, 1.95], "C2–Si(l)": [1.86]}, "own_bonds_Å": {"C1–C2": 1.51, "C2–C3": 1.38, "C3–H4": 1.09, "C3–C5": 1.44, "C5–H6": 1.09, "C1–C7": 1.48, "C5–C7": 1.37, "C7–H8": 1.09}, "bader_charge_e": -1.97, "bader_charges_e": {"C1": -1.21, "C2": -0.74, "C3": -0.03, "H4": 0.03, "C5": -0.03, "H6": 0.04, "C7": -0.06, "H8": 0.04}, "work_function_eV": {"the_layer_alone": 4.43, "with_it": 4.18}, "structure_Å": "C1 0.00 0.00 2.89; C2 -1.40 0.45 3.23; C3 -1.41 0.74 4.58; H4 -2.27 1.10 5.13; C5 -0.11 0.51 5.15; H6 0.16 0.67 6.19; C7 0.73 0.05 4.17; H8 1.78 -0.23 4.29; Si(l) 0.27 -1.57 1.78; Si(l) 0.98 1.12 1.64; Si(l) -2.76 0.36 1.96"}, "doubts": ["Some of these results are doubtful; see the notes after them."], "notes_on_the_results": {"doubts": ["In rev-vdW-DF2 1 of 5 starts of cyclo[CCCHCHCH]* on the clean face didn't stay as they were. The lowest of those moved an atom of the surface by 1.6 Å, 0.71 eV above the given state."]}, "run_times": ["a search for a fragment's layers with the learned potential PET-MAD (111 atoms): 1,681 s on 16 vCPUs (AMD EPYC).", "anneals by molecular dynamics, and relaxations with a learned potential, and not DFT (105 atoms): 44 s on one shared H100.", "relaxations with a learned potential, and not DFT, 2 runs (105 to 113 atoms): 4 to 28 s each on one shared H100.", "rev-vdW-DF2 relaxation of a slab in our DFT code, 6 runs (105 to 113 atoms): 53 to 292 s each on 16 vCPUs (AMD EPYC, Intel Xeon).", "rev-vdW-DF2 single point on a slab in our DFT code, with a search for lower electronic states, 4 runs (105 to 113 atoms): 46 to 740 s each on 16 vCPUs (AMD EPYC, Intel Xeon).", "a search for a fragment's poses with the learned potential PET-MAD (113 atoms): 1,046 s on 16 vCPUs (AMD EPYC).", "r²SCAN+rVV10 single point on a slab in our DFT code, with a search for lower electronic states, 2 runs (105 to 113 atoms): 289 to 355 s each on 16 vCPUs (Intel Xeon).", "optB88-vdW single point on a slab in our DFT code, with a search for lower electronic states, 2 runs (105 to 113 atoms): 111 to 362 s each on 16 vCPUs (Intel Xeon).", "RPBE single point on a slab in our DFT code, with a search for lower electronic states, 2 runs (105 to 113 atoms): 66 to 151 s each on 16 vCPUs (Intel Xeon).", "rev-vdW-DF2 force constants of an adsorbate by finite differences in our DFT code, 2 runs (113 atoms): 470 to 864 s each on 16 vCPUs (AMD EPYC, Intel Xeon)."]}